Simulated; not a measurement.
{"formula": "Mg3IrBi", "space_group": "Pmma", "property": "Mössbauer parameters", "of": {"nucleus": "193Ir"}, "method": {"name": "r²SCAN", "program": "dft", "known_error": "These runs use's own PAW data, which differ from the ground state's."}, "notes": ["Spin–orbit coupling is left out, which can move the gradients at and beside Ir and Bi. In our tests it moved some heavy elements' by next to nothing, and Bi's in Bi₂Se₃ by over half.", "The line was fitted to shifts from −2.26 to +0.26 mm/s, so one outside that range may be further off."], "values": {"sites": {"Ir": {"isomer_shift_mm_per_s": 0.36, "quadrupole_splitting_mm_per_s": -4.09, "Vzz_1e21_V_per_m2": -25.8, "asymmetry": 0.4, "Vzz_axis": "along b"}}}, "structure": {"cell": {"a": 8.71, "b": 3.104, "c": 8.022}, "sites": [["Mg", "2e", 0.25, 0, 0.0362], ["Mg", "4i", 0.0305, 0, 0.7316], ["Ir", "2b", 0, 0.5, 0], ["Bi", "2f", 0.25, 0.5, 0.4752]], "relaxed_in": "r²SCAN", "starting_structure": "a calculated one from the Alexandria database"}, "ground_state": {"method": "r²SCAN", "program": "dft", "energy_above_hull_meV_per_atom": 98, "magnetic_order": "none"}, "notes_on_the_results": {"notes": ["The parameters are for atoms at rest. Velocities are for the γ ray of 73 keV. The splitting has the sign of eQVzz, for the ground level's tabulated quadrupole moment Q of +751 mb (Stone, IAEA, INDC(NDS)-0833, 2021).", "By Löwdin's projections in the DFT code, Ir's d orbitals hold 8.80 electrons, and dxy + dx²−y² − (dxz + dyz)/2 − dz² is +0.24, with z along the axis of Vzz. These counts move charge from anions to cations, so they compare only between sites with like neighbours, and to about 0.03 electron. A positive imbalance makes Vzz more positive, but uneven p orbitals, which aren't counted, often outweigh it.", "The isomer shift is against Ir metal, from the density at the nucleus by a straight line that is fitted to the measured shifts of 7 sites. So few sites make the known error itself unsure, and five of them are complex ions, which we calculated in salts of our own choice."]}, "run_times": {"this_property": ["r²SCAN single point with electric field gradients (10 atoms, 1,872 k-points): 2.1 min on 4 vCPUs (Intel Xeon).", "r²SCAN single point with electric field gradients on a coarser k-mesh as a check (10 atoms, 800 k-points): 1.7 min on 4 vCPUs (Intel Xeon).", "r²SCAN single point (10 atoms, 384 k-points): 26 s on 4 vCPUs (AMD EPYC).", "Together these used 17 vCPU-minutes."]}}